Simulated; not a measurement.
{"formula": "PbInNpCl6", "space_group": "P-31c", "property": "Bader charges", "method": {"name": "r²SCAN+U (U = 1 eV on Np), with Bader's analysis of the density", "program": "our DFT code", "known_error": "In our tests on over 100 crystals, our DFT code's and VASP's mean charges of an element differed by 0.01 e in the median, and by about 0.3 e at most, in perchlorates, where our DFT code's match a calculation with all the electrons."}, "notes": ["A Bader charge is not an oxidation state: in a salt it's usually smaller, and in an alloy it also counts how the atoms share the space.", "Our own script averages the atoms' charges, and gives any maximum of the density on a bond between two like atoms of a non-metal or metalloid to those atoms.", "The values leave out spin–orbit coupling.", "The remaining notes are on the crystal's structure and ground state.", "The ground state's moments on neptunium are the spins alone, without the orbital moments that spin–orbit coupling brings. The real moments on neptunium, and their order, may be quite different, or they may vanish.", "With spin–orbit coupling a gap in r²SCAN+U is usually too narrow, so it needn't be nearer the real one than the gap without.", "r²SCAN+U can choose the wrong magnetic order, or give one to a crystal that really has none."], "caution": "The crystal's structure or ground state is in some doubt; see the notes after the results.", "structure": {"cell": {"a": 7.4, "c": 13.184}, "sites": [["Pb", "2c", "1/3", "2/3", 0.25], ["In", "2b", 0, 0, 0], ["Np", "2d", "2/3", "1/3", 0.25], ["Cl", "12i", 0.0144, 0.3727, 0.6308]], "relaxed_in": "r²SCAN+U (U = 1 eV on Np)", "starting_structure": "a calculated one from the Alexandria database"}, "values": {"mean_charges_e": {"Pb": 1.34, "In": 0.85, "Np": 2.11, "Cl": -0.72}, "mean_basin_volumes_Å3": {"Pb": 24.7, "In": 33.6, "Np": 21.4, "Cl": 36.7}}, "ground_state": {"method": "r²SCAN+U", "program": "our DFT code", "energy_above_hull_meV_per_atom": 62, "magnetic_order": "ferromagnetic", "kind_of_order_is_decided_in_this_method": false}, "notes_on_the_results": {"notes": ["The basins leave out 4% of the cell, where the density is under 0.001 electrons per bohr³.", "The remaining notes are on the crystal's structure and ground state.", "The magnetic order is undecided, since the lowest states are too close to rank with confidence. The spins lie 7.4 Å or more apart and hardly couple, so they would be paramagnetic at all but the lowest temperatures.", "The gap depends on the order: in r²SCAN+U and on the same k-points, another state, with opposed spins and no net moment, has a gap that is 0.07 eV wider."]}, "run_times": {"this_property": ["Our DFT code, r²SCAN+U single point with Bader charges (18 atoms, 75 k-points, spin-polarised): 39 s on 16 vCPUs (Intel Xeon)."]}}